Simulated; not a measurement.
{"formula": "Sr2CuSi3", "space_group": "Fmmm", "property": "orbital make-up of the electronic states", "method": {"name": "r²SCAN, with Löwdin's projections of the states", "program": "our DFT code", "known_error": "In our tests on 61 crystals, our DFT code and VASP agreed within 0.05 eV on a centre and 1 point on a share nine times in ten, but another choice of orbitals often changes a share by 10 to 60% of itself, and typically moves a centre by 0.1 eV, or by 0.3 for an early metal's d and 0.7 for a metal's p."}, "notes": ["Our DFT code projects the states on free atoms' orbitals, made orthogonal by Löwdin's method, and our own script averages over energy, so counts and shares are approximate.", "A shell's centre is the mean energy of the middle 80% of its filled states, over all its element's atoms, and its marks are the means around their 10% and 90% points. Its count includes its share of the bonds, so a formally empty shell has one too.", "Energies are from the Fermi level, and states are counted down to −12 eV, or −17 for Si 3p. A shell may have gaps between its marks, so its centre is a mean and needn't be a level. Weight in a distant band can pull a mark far out, and the centre too.", "Densities of states are of both spins, and are converged to about 5%, except beside narrow peaks and in dips. Those at the Fermi level are averaged over about 0.1 eV, so beside a steep edge they take in its tail.", "The rest of the states lies in shells that aren't named, such as most elements' outer s, or in no orbital, as between the atoms. Most metals' empty p shells aren't projected on, so their neighbours' counts and shares take in part of that weight.", "The empty d shell of Sr is projected on for the shares, and not for the counts.", "The d shell of Sr is wide enough to take in part of the neighbours' states, so its weight at the Fermi level can be too high."], "structure": {"cell": {"a": 8.196, "b": 9.328, "c": 14.19}, "sites": [["Sr", "8f", 0.25, 0.25, 0.25], ["Sr", "8h", 0, 0.2454, 0], ["Cu", "8i", 0, 0, 0.3335], ["Si", "8i", 0, 0, 0.1678], ["Si", "16n", 0.2467, 0, 0.4162]], "relaxed_in": "r²SCAN", "starting_structure": "a calculated one from the Open Quantum Materials Database"}, "values": {"filled_shells": {"Cu 3d": {"electrons_per_atom": 9.8, "centre_eV": -3.34, "lower_mark_eV": -4.0, "upper_mark_eV": -2.4}, "Si 3p": {"electrons_per_atom": 3.5, "centre_eV": -2.73, "lower_mark_eV": -6.4, "upper_mark_eV": -0.7}}, "states_at_the_fermi_level_per_eV_per_atom": 0.13, "mean_states_per_eV_per_atom_in_ranges_from_the_fermi_level": {"−1.5 to 0 eV": 0.4, "−0.3 to 0 eV": 0.23, "0 to 0.3 eV": 0.13, "0 to 1.5 eV": 0.29}, "shares_at_the_fermi_level_percent": {"Si 3p": 48, "Sr 4d": 38, "Cu 3d": 4, "the rest": 10}, "states_at_the_fermi_level_per_eV_per_atom_of_its_element": {"Sr 4d": 0.14, "Cu 3d": 0.029, "Si 3p": 0.12}}, "ground_state": {"method": "r²SCAN", "program": "our DFT code", "energy_above_hull_meV_per_atom": 0, "magnetic_order": "none"}, "notes_on_the_results": {"notes": ["Within 1.5 eV of the Fermi level the density of states, per eV and atom and averaged over about 0.1 eV, is highest (0.65) at −0.90 eV. It stays above half of that from −2.78 to −0.23 eV, which reaches beyond those 1.5 eV. Within 1.5 eV of the Fermi level it is lowest (0.12) at +0.05 eV."]}, "run_times": {"this_property": ["Our DFT code, r²SCAN single point with density of states, 2 runs (12 atoms, 7×7×7 k-mesh, 12×12×12 k-mesh for the density of states): 36 to 37 s each on 16 vCPUs (AMD EPYC).", "Of these, the runs added for the analysis of the shells (methods run: r²SCAN) used 9.9 vCPU-minutes.", "Of these, the runs added for the analysis of the Fermi level (methods run: r²SCAN) used 9.6 vCPU-minutes.", "A calculation may also rest on runs that weren't added for it."]}}